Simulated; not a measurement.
{"material": "amorphous Al₉₁Si₉ oxide", "family": "amorphous high-κ oxides", "design": {"base": "Al", "second": "Si", "second_percent": 9, "third": null, "third_percent": 0, "fourth": null, "fourth_percent": 0, "nitrogen": 0}, "nominal_atomic_percent": {"Al": 35.76, "O": 60.71, "Si": 3.54}, "method": "One cell of this glass, which learned potentials quenched from the melt and DFT then relaxed. One cell's values scatter about the glass's. Springs kept the hot anions from pairing. So fast a quench leaves more disorder than a real glass has, and the composition may really crystallise or unmix. VASP then calculated the cells in r²SCAN+rVV10 at one k-point, without spin. A cell counts as relaxed if no force is over 0.15 eV/Å. A learned potential proposes how the ions follow a strain or a field, and directions in which it slides are pinned. That can leave one cell's modulus a fifth too high. The moduli are Voigt's averages, an upper bound. Neighbours are counted within 1.32 times the cation's usual distance to its three nearest anions, and their means are over the cations. The mean bond length averages each kind of bond's median. The formation energy is from the elements' crystals and molecules, whose runs had their own cutoff and k-meshes, with no correction. The electrons' responses are plain r²SCAN's. The spectrum is of independent electrons on a finer mesh, with the empty bands raised by HSE06's shift. Tauc's line is fitted where α is 30,000 to 200,000 per cm, and no gap is given where it ends well below the cells' lowest transitions. The index is at 633 nm, from ε∞ in a finite field, with that spectrum's dispersion.", "check_against_measurements": {"summary": "Against measurements on dense films and bulk glasses of oxides and oxynitrides, this method's mean error, and its root-mean-square error in a change, were: density 1% low and 5% (45 cases); Young's modulus 18% low and 21% (29 cases); index 1% high and 3% (34 cases); dielectric constant κ 3% low and 37% (76 cases); Tauc gap 13% low and 23% (31 cases, and 1 with no value). Over amorphous materials of all sorts, they were 1% high and 2% for 50 bond lengths, and 1% high and 13% for 53 coordination numbers. No formation energy or thermal conductivity was compared.", "properties": {"density": {"bar": "met", "least_change_taken_as_resolved": "12%"}, "Young's modulus": {"bar": "missed, with an error in a change of 21% (23% among films), against a bar of 11% and 64% for predicting no change", "least_change_taken_as_resolved": "26%"}, "refractive index": {"bar": "missed, with an error in a change of 4.1% among films, against a bar of 3.5% and 19% for predicting no change", "least_change_taken_as_resolved": "7%"}, "dielectric constant κ": {"bar": "missed, with an error in a change of 37% (45% among films), against a bar of 15% and 90% for predicting no change", "least_change_taken_as_resolved": "57%"}, "Tauc gap": {"bar": "missed, with an error in a change of 23%, against a bar of 9% and 39% for predicting no change", "least_change_taken_as_resolved": "26%"}, "mean bond length": {"bar": "missed, with an error in a change of 2.7% among films, against a bar of 2% and 22% for predicting no change", "least_change_taken_as_resolved": "4%"}, "mean coordination number": {"bar": "missed, with an error in a change of 13% (15% among films), against a bar of 10% and 69% for predicting no change", "least_change_taken_as_resolved": "17%"}}}, "atoms_in_the_cell": {"Al": 36, "O": 62, "Si": 4}, "density_g_per_cm3": 3.191, "youngs_modulus_gpa": 163.663, "mean_coordination": 4.525, "mean_bond_length_angstrom": 1.799, "formation_energy_ev_per_atom": -3.201, "static_dielectric_constant": 9.677, "refractive_index": 1.675, "tauc_gap_ev": 5.566, "bulk_modulus_gpa": 129.18, "shear_modulus_gpa": 63.492, "electronic_dielectric_constant": 2.766, "hse06_gap_between_levels_at_gamma_ev": 5.113, "failures": [], "structure_from_the_learned_potential": {"cubic_cell_side_angstrom": 10.268, "positions_angstrom": {"Al": [[9.213, 8.13, 0.917], [7.772, 9.717, 2.954], [7.734, 6.158, 4.172], [6.876, 3.26, 5.228], [9.169, 8.286, 7.081], [8.586, 1.976, 3.021], [5.714, 8.487, 4.299], [1.953, 5.195, 6.605], [10.173, 8.062, 3.994], [6.138, 7.363, 9.911], [1.897, 1.619, 8.448], [5.29, 1.574, 9.225], [3.77, 2.956, 6.858], [3.504, 7.492, 0.331], [4.767, 5.375, 5.18], [0.697, 2.684, 5.401], [7.845, 2.43, 8.197], [1.388, 5.956, 1.362], [5.212, 9.917, 1.386], [9.253, 5.126, 6.625], [1.131, 2.118, 0.817], [8.766, 1.037, 0.294], [6.739, 6.584, 7.411], [2.606, 4.105, 3.38], [1.221, 6.834, 8.804], [6.941, 9.717, 8.638], [5.382, 5.331, 2.152], [3.863, 7.52, 7.415], [1.035, 10.127, 6.074], [9.969, 3.888, 9.04], [8.458, 0.685, 5.896], [5.879, 4.364, 9.759], [0.886, 9.481, 9.347], [2.911, 4.186, 9.395], [9.952, 4.78, 3.796], [4.103, 2.519, 1.729]], "O": [[2.852, 6.722, 1.947], [4.272, 4.077, 2.726], [0.47, 5.296, 8.006], [4.889, 1.282, 0.671], [1.367, 0.035, 7.782], [7.118, 2.784, 3.601], [9.629, 6.448, 4.431], [2.256, 6.838, 7.243], [6.075, 9.337, 2.797], [9.808, 3.002, 3.982], [0.469, 4.521, 5.649], [8.514, 5.307, 2.674], [5.853, 9.754, 5.489], [5.21, 3.754, 5.846], [10.149, 1.23, 5.972], [1.888, 2.587, 6.844], [3.656, 9.117, 6.779], [2.152, 0.132, 4.765], [6.717, 4.599, 1.07], [6.208, 3.027, 8.726], [3.692, 2.062, 8.481], [5.479, 0.304, 7.938], [9.515, 9.644, 0.023], [1.49, 8.291, 3.347], [3.664, 8.969, 1.61], [7.78, 0.764, 1.767], [8.433, 0.478, 4.181], [7.304, 1.006, 9.372], [2.048, 8.19, 9.763], [9.262, 4.606, 0.207], [1.139, 4.936, 2.778], [9.104, 8.599, 2.623], [4.427, 7.465, 9.066], [9.383, 2.134, 9.169], [1.593, 0.758, 10.077], [8.656, 3.984, 7.8], [2.368, 2.851, 1.764], [6.398, 5.728, 8.895], [6.127, 9.162, 0.059], [7.481, 2.048, 6.447], [4.101, 1.372, 5.858], [10.261, 8.078, 8.411], [3.297, 4.511, 7.68], [5.918, 5.729, 3.808], [2.194, 5.678, 10.029], [4.086, 7.885, 4.049], [8.249, 9.802, 7.233], [7.318, 7.821, 4.472], [6.911, 8.025, 8.348], [5.119, 6.644, 0.996], [3.003, 5.124, 4.989], [1.396, 3.188, 9.515], [0.131, 6.924, 0.81], [10.196, 8.787, 5.652], [5.205, 6.612, 6.443], [9.821, 1.972, 1.517], [7.893, 4.777, 5.371], [2.27, 2.662, 4.385], [7.819, 6.964, 0.625], [4.323, 3.873, 0.145], [4.096, 1.268, 3.107], [8.437, 6.686, 6.886]], "Si": [[3.179, 1.282, 4.401], [8.201, 5.395, 1.074], [4.755, 10.222, 6.518], [2.997, 8.082, 2.886]]}}, "structure_relaxed_by_dft": {"cubic_cell_side_angstrom": 10.26, "positions_angstrom": {"Al": [[9.199, 8.121, 0.91], [7.764, 9.711, 2.951], [7.728, 6.153, 4.181], [6.864, 3.254, 5.215], [9.152, 8.28, 7.077], [8.577, 1.981, 3.014], [5.713, 8.478, 4.3], [1.955, 5.189, 6.593], [10.155, 8.053, 3.99], [6.131, 7.356, 9.894], [1.905, 1.613, 8.442], [5.293, 1.568, 9.219], [3.773, 2.958, 6.858], [3.503, 7.49, 0.331], [4.76, 5.374, 5.173], [0.695, 2.683, 5.398], [7.839, 2.426, 8.187], [1.386, 5.953, 1.362], [5.217, 9.909, 1.386], [9.248, 5.118, 6.621], [1.13, 2.114, 0.822], [8.758, 1.033, 0.291], [6.738, 6.569, 7.4], [2.606, 4.096, 3.365], [1.219, 6.825, 8.796], [6.939, 9.709, 8.637], [5.382, 5.334, 2.152], [3.859, 7.511, 7.408], [1.03, 10.116, 6.065], [9.966, 3.882, 9.029], [8.448, 0.685, 5.887], [5.869, 4.36, 9.752], [0.885, 9.473, 9.336], [2.907, 4.185, 9.391], [9.945, 4.775, 3.788], [4.108, 2.515, 1.728]], "O": [[2.849, 6.722, 1.945], [4.274, 4.077, 2.718], [0.471, 5.286, 8.005], [4.888, 1.277, 0.672], [1.364, 0.035, 7.772], [7.104, 2.78, 3.588], [9.623, 6.438, 4.429], [2.254, 6.83, 7.235], [6.071, 9.322, 2.795], [9.799, 3.0, 3.979], [0.469, 4.519, 5.648], [8.506, 5.313, 2.673], [5.854, 9.761, 5.472], [5.203, 3.752, 5.84], [10.139, 1.23, 5.97], [1.883, 2.591, 6.845], [3.66, 9.106, 6.773], [2.152, 0.135, 4.764], [6.709, 4.596, 1.067], [6.204, 3.026, 8.719], [3.693, 2.054, 8.475], [5.483, 0.304, 7.931], [9.507, 9.632, 0.018], [1.48, 8.289, 3.343], [3.665, 8.966, 1.608], [7.765, 0.762, 1.76], [8.439, 0.48, 4.17], [7.297, 1.011, 9.366], [2.043, 8.184, 9.76], [9.255, 4.587, 0.208], [1.14, 4.93, 2.772], [9.089, 8.587, 2.617], [4.421, 7.466, 9.057], [9.38, 2.128, 9.16], [1.587, 0.756, 10.069], [8.65, 3.976, 7.792], [2.368, 2.841, 1.771], [6.39, 5.725, 8.888], [6.128, 9.152, 0.056], [7.47, 2.047, 6.435], [4.097, 1.375, 5.861], [10.252, 8.069, 8.401], [3.295, 4.509, 7.679], [5.912, 5.731, 3.808], [2.196, 5.679, 10.022], [4.081, 7.886, 4.053], [8.242, 9.802, 7.231], [7.313, 7.812, 4.489], [6.899, 8.021, 8.325], [5.114, 6.637, 0.99], [3.0, 5.12, 4.981], [1.399, 3.185, 9.515], [0.119, 6.908, 0.814], [10.174, 8.781, 5.647], [5.196, 6.603, 6.443], [9.81, 1.969, 1.519], [7.882, 4.765, 5.37], [2.269, 2.667, 4.39], [7.808, 6.958, 0.613], [4.315, 3.859, 0.143], [4.105, 1.277, 3.112], [8.436, 6.675, 6.882]], "Si": [[3.179, 1.288, 4.402], [8.197, 5.39, 1.071], [4.758, 10.217, 6.512], [2.991, 8.082, 2.887]]}}, "run_times": ["melt and quench on the learned potential PET-MAD-S 1.6 (with VASP's single points, to correct its pressure), 6 runs (99 to 102 atoms): 5,283 to 7,179 s each on 4 vCPUs (AMD EPYC).", "r²SCAN+rVV10 relaxation in VASP, 6 runs (99 to 102 atoms): 193 to 382 s each on 16 vCPUs (AMD EPYC, Intel Xeon).", "r²SCAN response to a field in VASP, 4 runs (99 to 102 atoms): 445 to 896 s each on 16 vCPUs (AMD EPYC).", "r²SCAN+rVV10 force constants in VASP, 4 runs (99 to 102 atoms): 248 to 572 s each on 16 vCPUs (AMD EPYC).", "r²SCAN+rVV10 elastic constants in VASP, 6 runs (99 to 102 atoms): 466 to 923 s each on 16 vCPUs (AMD EPYC, Intel Xeon).", "HSE06 levels in VASP, 4 runs (99 to 102 atoms): 70 to 307 s each on 16 vCPUs (AMD EPYC, Intel Xeon).", "r²SCAN optical spectrum in VASP, 4 runs (99 to 102 atoms): 223 to 853 s each on 16 vCPUs (AMD EPYC, Intel Xeon)."]}